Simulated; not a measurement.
{"formula": "TlAgSnF6", "space_group": "P312", "property": "Bader charges", "method": {"name": "r²SCAN, with Bader's analysis of the density", "program": "our DFT code", "known_error": "In our tests on over 100 crystals, our DFT code's and VASP's mean charges of an element differed by 0.01 e in the median, and by about 0.3 e at most, in perchlorates, where our DFT code's match a calculation with all the electrons."}, "notes": ["A Bader charge is not an oxidation state: in a salt it's usually smaller, and in an alloy it also counts how the atoms share the space.", "Our own script averages the atoms' charges, and gives any maximum of the density on a bond between two like atoms of a non-metal or metalloid to those atoms.", "The values leave out spin–orbit coupling.", "The remaining notes are on the crystal's structure and ground state.", "r²SCAN puts Cu's and Ag's filled d levels too high, so such a compound's gap is typically 1 to 2 eV too narrow, and can close.", "With spin–orbit coupling a gap in r²SCAN is usually too narrow, so it needn't be nearer the real one than the gap without."], "values": {"mean_charges_e": {"Tl": 0.94, "Ag": 0.8, "Sn": 2.82, "F": -0.76}, "mean_basin_volumes_Å3": {"Tl": 32.4, "Ag": 21.7, "Sn": 9.4, "F": 17.0}}, "structure": {"cell": {"a": 6.058, "c": 5.433}, "sites": [["Tl", "1a", 0, 0, 0], ["Ag", "1d", "1/3", "2/3", 0.5], ["Sn", "1f", "2/3", "1/3", 0.5], ["F", "6l", 0.4016, 0.0587, 0.7053]], "relaxed_in": "r²SCAN", "starting_structure": "a calculated one from the Alexandria database"}, "ground_state": {"method": "r²SCAN", "program": "our DFT code", "energy_above_hull_meV_per_atom": 22, "magnetic_order": "none"}, "notes_on_the_results": {"notes": ["The basins leave out 4% of the cell, where the density is under 0.001 electrons per bohr³."]}, "run_times": {"this_property": ["Our DFT code, r²SCAN single point with Bader charges (9 atoms, 252 k-points): 27 s on 4 vCPUs (Intel Xeon)."]}}